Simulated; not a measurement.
{"formula": "NaAl(AsO4)F", "space_group": "C2/c", "property": "spin–orbit splittings at the band edges", "method": {"name": "r²SCAN with spin–orbit coupling", "program": "dft", "known_error": "In our tests on 11 semiconductors with no atom heavier than tellurium, r²SCAN's split-off energies were typically 5% under the measured ones (in Carrier and Wei, arXiv:cond-mat/0403409), while its gaps are usually too narrow, and its spin splittings have had only one test against measurement (Sakano et al., arXiv:1205.3005)."}, "notes": ["The bands, and so the gap, were made self-consistent with spin–orbit coupling, with no atom moved.", "The crystal has an inversion, which with time reversal keeps every level twofold, so no band's spins are split.", "The remaining notes are on the crystal's structure and ground state.", "The gap in r²SCAN is typically 20 to 30% too narrow, by our tests."], "values": {"r²SCAN_gap_without_the_coupling_eV": 4.76, "r²SCAN_gap_with_the_coupling_eV": 4.76, "valence_top_at": "Γ", "conduction_bottom_at": "Γ", "valence_spin_splitting_meV": 0, "valence_spin_splitting_coefficient_α_eV_Å": 0, "conduction_spin_splitting_meV": 0, "conduction_spin_splitting_coefficient_α_eV_Å": 0}, "structure": {"cell": {"a": 6.575, "b": 8.5, "c": 7.009, "beta": 115.5}, "sites": [["Na", "4e", 0, 0.3288, 0.25], ["Al", "4a", 0, 0, 0], ["As", "4e", 0, 0.6857, 0.25], ["O", "8f", 0.1025, 0.2028, 0.6115], ["O", "8f", 0.1994, 0.4361, 0.9157], ["F", "4e", 0, 0.066, 0.25]], "relaxed_in": "r²SCAN", "starting_structure": "a measured one from the Crystallography Open Database"}, "ground_state": {"method": "r²SCAN", "program": "dft", "energy_above_hull_meV_per_atom": 0, "magnetic_order": "none"}, "notes_on_the_results": {"notes": ["Without the coupling, neither edge is a threefold level that lies clear of the other bands, so no split-off energy is given."]}, "run_times": {"this_property": ["r²SCAN+SOC single point with band energies (16 atoms, 63 k-points, with a search for the band edges over many further k-points): 14 s on 16 vCPUs (AMD EPYC)."]}}